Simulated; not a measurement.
{"formula": "Mn3Se2S2", "space_group": "P-1", "property": "electric field gradients and quadrupole couplings", "method": {"name": "r²SCAN", "program": "dft", "known_error": "In our tests on 74 crystals, none a known magnet or with a U, 83 quadrupole couplings lay typically 10% from the measured ones, but small ones can be far off, and in four salts with nearly degenerate d orbitals Fe's Mössbauer splittings were mostly 1.6 to 3 times too large."}, "notes": ["The gradients are for atoms at rest. Vzz is the tensor's principal value of largest size. A coupling is the size of eQVzz/h, for the isotope's tabulated quadrupole moment Q (Stone, IAEA, INDC(NDS)-0833, 2021). A site's number counts its element's sites in the structure's order.", "The gradients are those of the magnetic state, whose order, uneven filling of the orbitals or slight distortion can give a site a gradient or an asymmetry that the structure's symmetry forbids. Where it makes a site's atoms differ, the largest is given. An NQR line leaves out the hyperfine field of that order, which would split it.", "The remaining notes are on the crystal's structure and ground state.", "Without a U, r²SCAN can turn an insulating sulfide or selenide with moments into a metal, as r²SCAN did GaV₄S₈ in our tests, though most such metals had no gap in HSE06 either.", "r²SCAN can give a metal moments that are too large, or that the real one lacks, and can choose the wrong order.", "r²SCAN's large moments on Mn made several metals' volumes over 5% too large in our tests."], "caution": "Some of these results are doubtful; see the notes after them.", "values": {"sites": {"Mn1": {"Vzz_1e21_V_per_m2": 2.8, "asymmetry": 0.63, "Vzz_axis": "towards a neighbouring Se", "isotope": "55Mn", "quadrupole_coupling_size_MHz": 22.3, "highest_NQR_line_MHz": 6.28}, "Mn2": {"Vzz_1e21_V_per_m2": 1.36, "asymmetry": 0.62, "Vzz_axis": "at 88° to its shortest bond (to S)", "isotope": "55Mn", "quadrupole_coupling_size_MHz": 10.9, "highest_NQR_line_MHz": 3.06}, "Se": {"Vzz_1e21_V_per_m2": -11.1, "asymmetry": 0.68}, "S": {"Vzz_1e21_V_per_m2": -2.27, "asymmetry": 0.7, "isotope": "33S", "quadrupole_coupling_size_MHz": 3.82, "highest_NQR_line_MHz": 2.06}}}, "structure": {"cell": {"a": 3.787, "b": 6.251, "c": 6.726, "alpha": 63.13, "beta": 76.13, "gamma": 84.76}, "sites": [["Mn", "1a", 0, 0, 0], ["Mn", "2i", 0.3001, 0.3073, 0.4595], ["Se", "2i", 0.3843, 0.037, 0.2654], ["S", "2i", 0.1189, 0.4407, 0.7459]], "relaxed_in": "r²SCAN", "starting_structure": "a calculated one from the Alexandria database"}, "ground_state": {"method": "r²SCAN", "program": "dft", "energy_above_hull_meV_per_atom": 51, "magnetic_order": "antiferromagnetic"}, "notes_on_the_results": {"notes": ["By Löwdin's projections, Mn1's d orbitals hold 5.37 electrons, and dxy + dx²−y² − (dxz + dyz)/2 − dz² is +0.06, with z along the axis of Vzz; Mn2's d orbitals hold 5.38 electrons, and dxy + dx²−y² − (dxz + dyz)/2 − dz² is −0.11, with z along the axis of Vzz. These counts move charge from anions to cations, so they compare only between sites with like neighbours, and to about 0.03 electron. A positive imbalance makes Vzz more positive, but uneven p orbitals, which aren't counted, often outweigh it.", "At Se and S, a coarser mesh of k-points may change the gradient by up to a quarter, or by 0.04 × 10²¹ V/m² where it is small.", "The remaining notes are on the crystal's structure and ground state.", "The crystal's relaxation began in space group C2/m with 7 atoms in the primitive cell, and didn't keep that symmetry.", "Against the structure on which the magnetic orders were first compared, the lowest one's relaxation strains the crystal by up to 7.9% and shifts atoms by up to 0.13 Å."]}, "run_times": {"this_property": ["r²SCAN single point with electric field gradients, 2 runs (14 atoms, spin-polarised): 56 s (336 k-points) and 1.9 min (720 k-points) on 16 vCPUs (AMD EPYC).", "r²SCAN single point (14 atoms, 384 k-points, spin-polarised): 77 s on 16 vCPUs (AMD EPYC).", "Together these used 65 vCPU-minutes."]}}